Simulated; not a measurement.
{"formula": "Rb2MoCl6", "space_group": "R-3m", "property": "effective masses", "method": {"name": "r²SCAN+U+rVV10 without spin–orbit coupling or phonons, as the bare bands' conductivity masses, averaged over each edge's carriers at 300 K", "program": "The DFT code and BoltzTraP2 26.3.1"}, "notes": ["A carrier's mass is the harmonic mean over directions.", "The distance to the next band is the least at one k-point, among the states within 0.1 eV of the edge.", "The masses are averaged over magnetic domains.", "The moments are held in their order, which a real crystal may have lost at 300 K. Another order, even of nearly the same energy, can halve or double a heavy mass.", "These masses can depend strongly on the U, and with the same U two codes differed by a quarter in one of our tests. Real carriers in such a crystal may hop as small polarons, which are left out.", "The remaining notes are on the crystal's structure and ground state.", "r²SCAN+U+rVV10 can choose the wrong magnetic order, or give one to a crystal that really has none.", "With a U, an order of the d orbitals can distort a crystal far more than it really does."], "caution": "Some of these results are doubtful; see the notes after them.", "values": {"electron_mass_mₑ": 6.1, "electron_masses_by_direction_mₑ": {"in the ab plane": 6.0, "along c": 6.3}, "electron_density_of_states_mass_mₑ": 4.3, "effective_density_of_conduction_states_at_300_K_per_cm3": 2.3e+20, "distance_to_the_next_conduction_band_of_its_spin_eV": 1.14, "hole_mass_mₑ": 4.9, "hole_masses_by_direction_mₑ": {"in the ab plane": 5.1, "along c": 4.5}, "hole_density_of_states_mass_mₑ": 5.4, "effective_density_of_valence_states_at_300_K_per_cm3": 3.2e+20, "distance_to_the_next_valence_band_of_its_spin_eV": 0.0}, "structure": {"cell": {"a": 7.001, "c": 17.233}, "sites": [["Rb", "6c", 0, 0, 0.2499], ["Mo", "3a", 0, 0, 0], ["Cl", "18h", 0.161, 0.839, 0.0807]], "relaxed_in": "r²SCAN+U+rVV10 (U = 2.7 eV on Mo)", "starting_structure": "a calculated one, made by putting other elements into a structure from the Materials Project or the Crystallography Open Database and relaxing it with the learned potential PET-OMat"}, "ground_state": {"method": "r²SCAN+U+rVV10", "program": "dft", "energy_above_hull_meV_per_atom": 0, "magnetic_order": "antiferromagnetic", "kind_of_order_is_decided_in_this_method": false}, "notes_on_the_results": {"notes": ["The magnetic cell is twice as large as the crystal's primitive cell. That folds the bands, so the next band can be the same one, brought from another wavevector.", "The remaining notes are on the crystal's structure and ground state.", "The crystal's structure is within 0.1 Å of space group Fm-3m.", "The crystal's relaxation began in space group Fm-3m with 9 atoms in the primitive cell, and didn't keep that symmetry.", "The magnetic order is undecided, since the lowest states are too close to rank with confidence. The spins lie 7.0 Å or more apart and hardly couple, so they would be paramagnetic at all but the lowest temperatures.", "The gap depends on the order: in r²SCAN+U+rVV10 and on the same k-points, another state, with a net moment of 2.0 μB per formula unit, has a gap that is 0.24 eV narrower.", "The gap in r²SCAN+U+rVV10 may be too narrow, but a U on Mo or W can also open a gap in a crystal that is really a metal."], "on_the_method": {"known_error": "We have no test on magnets or on bands as narrow as its electrons' and holes', whose masses depend strongly on the functional and the U, and whose real carriers often hop as small polarons."}}, "run_times": {"this_property": ["r²SCAN+U+rVV10 single point with band energies, 5 runs (18 atoms, 108 k-points, spin-polarised): from 39 s (bands at 126 k-points) to 82 s (bands at 320 k-points) on 16 vCPUs, summing to 4.5 min.", "BoltzTraP2, band interpolation and Boltzmann transport (18 atoms, 6 bands, 368 irreducible k-points): 3 s on 4 vCPUs (AMD EPYC).", "Together these used 72 vCPU-minutes."]}}